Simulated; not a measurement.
{"formula": "SrIr2Zn3", "space_group": "P6/mmm", "property": "optical response and colour of a metal", "method": {"name": "r²SCAN", "program": "dft", "known_error": "In our tests on 21 metals, its reflectance near 633 nm missed the measured one by 4 percentage points in the median, but by 19 to 28 in copper, TiN and AuAl₂, and in an earlier test by 38 in VN."}, "notes": ["The spectrum is that of independent particles, without local fields or spin–orbit coupling. The free electrons' damping isn't calculated, but taken as 0.1 eV. The transitions between bands are smeared by 0.1 eV, and their lifetimes, which would smooth peaks and dips, are left out.", "A reflectance is a flat surface's at normal incidence, and the colour is that of its mirror reflection in daylight. They and ε are means over polarisations. The film is free-standing and has that mean ε, and the sunlight is AM1.5G. The sphere is far smaller than the wavelength, and a value for a range is a mean over photon energy.", "The lowest plasmon is taken as the first energy at which ε₁ rises through zero with an ε₂ under 2, or under 5 if that zero is sharp. The strongest peak of energy loss can lie far higher. Over 8 eV ε₁ often grazes zero, so the plasmon can be many eV wide, and another zero could have counted. Its energy hasn't been tested against measurement."], "structure": {"cell": {"a": 9.469, "c": 4.128}, "sites": [["Sr", "1a", 0, 0, 0], ["Sr", "2d", "1/3", "2/3", 0.5], ["Ir", "6l", 0.1811, 0.3622, 0], ["Zn", "3f", 0.5, 0, 0], ["Zn", "6k", 0.2941, 0, 0.5]], "relaxed_in": "r²SCAN", "starting_structure": "a guess, made by putting other elements into another crystal's structure, and relaxing or resizing it with learned potentials"}, "values": {"unscreened_plasma_energy_of_free_electrons_eV": 4.33, "least_unscreened_plasma_energy_over_polarisations_eV": 2.52, "polarisation_of_plasmon_and_onset": "along c", "lowest_plasmon_eV": 13.01, "interband_onset_eV": null, "reflectance_percent": {"450 nm": 45, "550 nm": 55, "633 nm": 64, "650 nm": 66}, "permittivity_at_633_nm": {"ε1": -7.5, "ε2": 15}, "interband_ε2": {"0.5 eV": 30, "0.75 eV": 22, "1 eV": 30, "1.25 eV": 26, "1.5 eV": 24, "2 eV": 15, "3 eV": 9.5, "5 eV": 7.2}, "plasmonic_quality_−ε1/ε2_at_633_nm": 0.48, "colour_CIELAB": {"L*": 79, "a*": 4, "b*": 11, "C*": 12}, "sunlight_absorbed_by_an_opaque_piece_percent": 38, "daylight_through_a_10_nm_film_percent": 34, "width_of_hyperbolic_range_eV": 0.29, "absorption_of_a_small_sphere_in_water_um2_per_um3": {"400 to 700 nm": 24, "700 to 1350 nm": 3.4}, "mean_interband_ε2_from_800_to_2500_nm": 27}, "ground_state": {"method": "r²SCAN", "program": "dft", "energy_above_hull_meV_per_atom": 0, "magnetic_order": "none"}, "notes_on_the_results": {"notes": ["The free electrons' plasma energy is 4.33 eV (2.5 across c and 6.6 along c). The plasmon is given for light polarised along c, where the crystal conducts best. That polarisation's ε₁ first rises through zero at 3.24 eV, but with an ε₂ of 6.9 that is too damped to count as a plasmon. The lowest zero that is sharp, or has little loss, is the plasmon at 13.01 eV.", "For light polarised along c, the ε₂ of the transitions between bands is already over 1 at 0.3 eV, the lowest energy that is looked at, so no onset is given. A clear window, in which it stays under 1 just above the plasmon, is looked for only where the plasmon lies under 5 eV.", "At 633 nm, depending on the polarisation, it reflects 61% across c and 70% along c, a contrast of 9 points.", "The absorption of a small sphere of it in water has no strong, clear peak between 0.5 and 5 eV, but rises to 56 μm² per μm³ by 5 eV. The sphere's plasmon needs ε₁ near −3.5 and a small ε₂.", "From 0.57 eV to 0.86 eV the crystal is hyperbolic: ε₁ is negative for one polarisation and positive for another, and in both larger in size than ε₂. The loss matters least at 0.68 eV, where ε is 27 + 16i across c and −138 + 59i along c. Its lower end is set by the positive ε₁, and just beyond it ε is 13 + 14i across c. Its upper end is set by the positive ε₁, and just beyond it ε is 32 + 33i across c.", "The remaining notes are on the crystal's structure and ground state.", "An estimate puts this formula's other structure higher. It rests on a stored DFT result in the DFT code's r²SCAN+rVV10, shifted by a fit to the scale of the DFT code's r²SCAN. Only the shift depends on a structure that a learned potential relaxed."]}, "run_times": {"this_property": ["r²SCAN single point with independent-particle optics (18 atoms, 275 k-points, 263 bands, k·p interpolation between the k-points): 7.8 min on 4 vCPUs (Intel Xeon)."]}}